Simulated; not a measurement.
{"series": "Wet etching by HCl, with 3 further water molecules: AlCl₂(H₂O) bound to an element of group V", "what_changes": "the group that leaves", "about": "These values are gathered from the members' own records, and the series may have further members that aren't given here. A pair of members is compared in the methods that have both. The methods disagree on it if two put it in opposite orders, each by more than any stated margin, and it's otherwise too close to tell if one is within that margin. Signs are counted likewise. A percentage is null where the mean size is within the margin. Agreement between methods doesn't show that they're right.", "quantities": [{"quantity": "the free-energy barrier at 25 °C, in kJ/mol, as the largest rise from the separate reactants, their complex or an intermediate", "methods_and_checks": ["Each cluster is a free molecule, whose name gives the bond that breaks after a dash, or as atoms 1 and 2 of its SMILES, and one step's rate isn't a film's etch rate. The functionals' values are def2-TZVPD single points by PySCF 2.15.1, in SMD water unless another continuum is named, on B3LYP-D4's structures, which a learned potential proposed, and with B3LYP-D4's vibrations. Any CCSD(T) is Psi4 1.11's DLPNO, with MP2's correction to the basis limit and ωB97M-V's solvation. The separate reactants are the cluster alone, and the etchant with its waters, each at 1 mol/L but for water, which is pure. Every method's barrier is along the path whose top is the lowest found by ωB97M-V, though it may start from a minimum beside that path, and every method's highest free energy is on that same path, which needn't be the lowest by the other methods. These calculations missed their check against measurements. ωB97M-V's barriers are 13 kJ/mol (17%) off on average for molecules in water, and order 49 of 53 clearly different pairs rightly, but its differences are about as far off as the measured ones are large. Against films' etch rates it's 27 kJ/mol (30%) off for Si, Ge and their compounds, and 44 (54%) too low for metals' oxides. It orders only 24 of 35 clear pairs of films rightly, and wrongly makes nitride faster than silica in dilute HF, and Ge slower than Si in H₂O₂.", "A metal starts with at most four neighbours here, fewer than it has in many solids, and so may react far more easily than its film. Its levels include its uptake of water, which is taken to be fast, so they aren't like for like with a nonmetal's. It can take up only the case's own few waters, which it shares with any second metal, so it may still have too few.", "The etchant's parts start together, and the cost of bringing them together from a dilute bath is left out."], "members": [{"member": "AlCl₂(H₂O)–NH₂", "note": "Binding first. Its zero leaves out the coming together of Cl⁻ and H₃O⁺ from a dilute bath, whose free energy is +22 kJ/mol by ωB97M-V at 1 mol/L, from three waters round each. The cluster's form has NH₃(Al) and OH(Al) in place of the named form's NH₂(Al) and OH₂(Al), since none was found that is clearly lower by ωB97M-V.", "ωB97M-V": 83.8, "PBE0-D3(BJ)": 84.4, "r²SCAN-D4": 89.0, "LC-ωPBE-D3(BJ)": 85.1, "CCSD(T)": 83.6, "ωB97M-V in C-PCM": 83.9}, {"member": "AlCl₂(H₂O)–PH₂", "note": "Binding first. Its zero leaves out the coming together of Cl⁻ and H₃O⁺ from a dilute bath, whose free energy is +22 kJ/mol by ωB97M-V at 1 mol/L, from three waters round each.", "ωB97M-V": 52.4, "PBE0-D3(BJ)": 50.6, "r²SCAN-D4": 53.6, "LC-ωPBE-D3(BJ)": 52.4, "CCSD(T)": 51.5, "ωB97M-V in C-PCM": 54.3}, {"member": "AlCl₂(H₂O)–AsH₂", "note": "Binding first. Its zero leaves out the coming together of Cl⁻ and H₃O⁺ from a dilute bath, whose free energy is +22 kJ/mol by ωB97M-V at 1 mol/L, from three waters round each. Its record lists a doubt.", "ωB97M-V": 47.5, "PBE0-D3(BJ)": 46.2, "r²SCAN-D4": 49.6, "LC-ωPBE-D3(BJ)": 47.4, "ωB97M-V in C-PCM": 45.6}, {"member": "AlCl₂(H₂O)–SbH₂", "note": "Direct. Its zero leaves out the coming together of Cl⁻ and H₃O⁺ from a dilute bath, whose free energy is +22 kJ/mol by ωB97M-V at 1 mol/L, from three waters round each.", "ωB97M-V": 62.9, "PBE0-D3(BJ)": 58.4, "r²SCAN-D4": 62.6, "LC-ωPBE-D3(BJ)": 56.7, "ωB97M-V in C-PCM": 57.9}], "agreement": {"margin": 4.0, "all methods": {"on_each_member's_sign": {"agree": 4, "disagree": 0}, "on_each_pair's_order": {"agree": 4, "disagree": 0, "too_close_to_tell": 2}}, "PBE0-D3(BJ) against ωB97M-V": {"on_each_member's_sign": {"agree": 4, "disagree": 0}, "on_each_pair's_order": {"agree": 6, "disagree": 0}, "mean_difference": -1.75, "mean_absolute_difference_as_percent_of_the_mean_size": 3.3, "mean_absolute_difference_in_changes_between_members_as_percent_of_their_mean_size": 13.2}, "r²SCAN-D4 against ωB97M-V": {"on_each_member's_sign": {"agree": 4, "disagree": 0}, "on_each_pair's_order": {"agree": 5, "disagree": 0, "too_close_to_tell": 1}, "mean_difference": 2.05, "mean_absolute_difference_as_percent_of_the_mean_size": 3.6, "mean_absolute_difference_in_changes_between_members_as_percent_of_their_mean_size": 14.6}, "LC-ωPBE-D3(BJ) against ωB97M-V": {"on_each_member's_sign": {"agree": 4, "disagree": 0}, "on_each_pair's_order": {"agree": 6, "disagree": 0}, "mean_difference": -1.25, "mean_absolute_difference_as_percent_of_the_mean_size": 3.1, "mean_absolute_difference_in_changes_between_members_as_percent_of_their_mean_size": 18.9}, "ωB97M-V in C-PCM against ωB97M-V": {"on_each_member's_sign": {"agree": 4, "disagree": 0}, "on_each_pair's_order": {"agree": 5, "disagree": 0, "too_close_to_tell": 1}, "mean_difference": -1.22, "mean_absolute_difference_as_percent_of_the_mean_size": 3.6, "mean_absolute_difference_in_changes_between_members_as_percent_of_their_mean_size": 19.0}, "CCSD(T) against ωB97M-V": {"on_each_member's_sign": {"agree": 2, "disagree": 0}, "on_each_pair's_order": {"agree": 1, "disagree": 0}, "mean_difference": -0.55, "mean_absolute_difference_as_percent_of_the_mean_size": 0.8, "mean_absolute_difference_in_changes_between_members_as_percent_of_their_mean_size": 2.2}}}, {"quantity": "the path's highest free energy above the separate reactants at 25 °C, in kJ/mol", "methods_and_checks": ["Each cluster is a free molecule, whose name gives the bond that breaks after a dash, or as atoms 1 and 2 of its SMILES, and one step's rate isn't a film's etch rate. The functionals' values are def2-TZVPD single points by PySCF 2.15.1, in SMD water unless another continuum is named, on B3LYP-D4's structures, which a learned potential proposed, and with B3LYP-D4's vibrations. Any CCSD(T) is Psi4 1.11's DLPNO, with MP2's correction to the basis limit and ωB97M-V's solvation. The separate reactants are the cluster alone, and the etchant with its waters, each at 1 mol/L but for water, which is pure. Every method's barrier is along the path whose top is the lowest found by ωB97M-V, though it may start from a minimum beside that path, and every method's highest free energy is on that same path, which needn't be the lowest by the other methods. These calculations missed their check against measurements. ωB97M-V's barriers are 13 kJ/mol (17%) off on average for molecules in water, and order 49 of 53 clearly different pairs rightly, but its differences are about as far off as the measured ones are large. Against films' etch rates it's 27 kJ/mol (30%) off for Si, Ge and their compounds, and 44 (54%) too low for metals' oxides. It orders only 24 of 35 clear pairs of films rightly, and wrongly makes nitride faster than silica in dilute HF, and Ge slower than Si in H₂O₂.", "A metal starts with at most four neighbours here, fewer than it has in many solids, and so may react far more easily than its film. Its levels include its uptake of water, which is taken to be fast, so they aren't like for like with a nonmetal's. It can take up only the case's own few waters, which it shares with any second metal, so it may still have too few.", "The etchant's parts start together, and the cost of bringing them together from a dilute bath is left out."], "members": [{"member": "AlCl₂(H₂O)–NH₂", "ωB97M-V": 35.0, "PBE0-D3(BJ)": 47.7, "r²SCAN-D4": 48.1, "LC-ωPBE-D3(BJ)": 41.0, "CCSD(T)": 36.0, "ωB97M-V in C-PCM": 24.1}, {"member": "AlCl₂(H₂O)–PH₂", "ωB97M-V": 22.5, "PBE0-D3(BJ)": 6.0, "r²SCAN-D4": 4.7, "LC-ωPBE-D3(BJ)": 10.5, "CCSD(T)": 20.3, "ωB97M-V in C-PCM": 16.4}, {"member": "AlCl₂(H₂O)–AsH₂", "ωB97M-V": 25.4, "PBE0-D3(BJ)": 10.5, "r²SCAN-D4": 10.1, "LC-ωPBE-D3(BJ)": 12.7, "ωB97M-V in C-PCM": 29.6}, {"member": "AlCl₂(H₂O)–SbH₂", "ωB97M-V": 40.3, "PBE0-D3(BJ)": 24.4, "r²SCAN-D4": 23.1, "LC-ωPBE-D3(BJ)": 29.8, "ωB97M-V in C-PCM": 41.4}], "agreement": {"margin": 4.0, "all methods": {"on_each_member's_sign": {"agree": 4, "disagree": 0}, "on_each_pair's_order": {"agree": 3, "disagree": 2, "too_close_to_tell": 1}}, "PBE0-D3(BJ) against ωB97M-V": {"on_each_member's_sign": {"agree": 4, "disagree": 0}, "on_each_pair's_order": {"agree": 4, "disagree": 1, "too_close_to_tell": 1}, "mean_difference": -8.65, "mean_absolute_difference_as_percent_of_the_mean_size": 48.7, "mean_absolute_difference_in_changes_between_members_as_percent_of_their_mean_size": 140.6}, "r²SCAN-D4 against ωB97M-V": {"on_each_member's_sign": {"agree": 4, "disagree": 0}, "on_each_pair's_order": {"agree": 4, "disagree": 1, "too_close_to_tell": 1}, "mean_difference": -9.3, "mean_absolute_difference_as_percent_of_the_mean_size": 51.5, "mean_absolute_difference_in_changes_between_members_as_percent_of_their_mean_size": 150.2}, "LC-ωPBE-D3(BJ) against ωB97M-V": {"on_each_member's_sign": {"agree": 4, "disagree": 0}, "on_each_pair's_order": {"agree": 4, "disagree": 1, "too_close_to_tell": 1}, "mean_difference": -7.3, "mean_absolute_difference_as_percent_of_the_mean_size": 33.4, "mean_absolute_difference_in_changes_between_members_as_percent_of_their_mean_size": 91.4}, "ωB97M-V in C-PCM against ωB97M-V": {"on_each_member's_sign": {"agree": 4, "disagree": 0}, "on_each_pair's_order": {"agree": 4, "disagree": 1, "too_close_to_tell": 1}, "mean_difference": -2.92, "mean_absolute_difference_as_percent_of_the_mean_size": 18.1, "mean_absolute_difference_in_changes_between_members_as_percent_of_their_mean_size": 83.3}, "CCSD(T) against ωB97M-V": {"on_each_member's_sign": {"agree": 2, "disagree": 0}, "on_each_pair's_order": {"agree": 1, "disagree": 0}, "mean_difference": -0.6, "mean_absolute_difference_as_percent_of_the_mean_size": 5.6, "mean_absolute_difference_in_changes_between_members_as_percent_of_their_mean_size": 25.6}}}, {"quantity": "the free energy of the whole reaction with the neutral reagent, between separate molecules with no explicit water at 25 °C, in kJ/mol", "methods_and_checks": ["Each cluster is a free molecule, whose name gives the bond that breaks after a dash, or as atoms 1 and 2 of its SMILES, and one step's rate isn't a film's etch rate. The functionals' values are def2-TZVPD single points by PySCF 2.15.1, in SMD water unless another continuum is named, on B3LYP-D4's structures, which a learned potential proposed, and with B3LYP-D4's vibrations. Any CCSD(T) is Psi4 1.11's DLPNO, with MP2's correction to the basis limit and ωB97M-V's solvation. The separate reactants are the cluster alone, and the etchant with its waters, each at 1 mol/L but for water, which is pure.", "Against eight measured equilibria, ωB97M-V's net reactions are 28 kJ/mol (109%) too favourable for the four in which HF replaces a borate's OH, and 6 (47%) off on average for the rest."], "members": [{"member": "AlCl₂(H₂O)–NH₂", "note": "The form of [NH2][Al](<-[OH2])([Cl])[Cl] that is used has NH₃(Al) and OH(Al) in place of the named form's NH₂(Al) and OH₂(Al), since none was found that is clearly lower by ωB97M-V.", "ωB97M-V": 6.9, "PBE0-D3(BJ)": 7.2, "r²SCAN-D4": 8.9, "LC-ωPBE-D3(BJ)": 10.8, "CCSD(T)": 6.0, "ωB97M-V in C-PCM": 15.6}, {"member": "AlCl₂(H₂O)–PH₂", "ωB97M-V": -116.4, "PBE0-D3(BJ)": -106.2, "r²SCAN-D4": -114.8, "LC-ωPBE-D3(BJ)": -109.7, "CCSD(T)": -116.0, "ωB97M-V in C-PCM": -114.7}, {"member": "AlCl₂(H₂O)–AsH₂", "ωB97M-V": -107.4, "PBE0-D3(BJ)": -98.3, "r²SCAN-D4": -107.8, "LC-ωPBE-D3(BJ)": -102.1, "CCSD(T)": -107.0, "ωB97M-V in C-PCM": -104.6}, {"member": "AlCl₂(H₂O)–SbH₂", "ωB97M-V": -110.3, "PBE0-D3(BJ)": -98.9, "r²SCAN-D4": -111.5, "LC-ωPBE-D3(BJ)": -103.9, "CCSD(T)": -108.3, "ωB97M-V in C-PCM": -106.4}], "agreement": {"margin": 4.0, "all methods": {"on_each_member's_sign": {"agree": 4, "disagree": 0}, "on_each_pair's_order": {"agree": 4, "disagree": 0, "too_close_to_tell": 2}}, "PBE0-D3(BJ) against ωB97M-V": {"on_each_member's_sign": {"agree": 4, "disagree": 0}, "on_each_pair's_order": {"agree": 5, "disagree": 0, "too_close_to_tell": 1}, "mean_difference": 7.75, "mean_absolute_difference_as_percent_of_the_mean_size": 9.1, "mean_absolute_difference_in_changes_between_members_as_percent_of_their_mean_size": 9.2}, "r²SCAN-D4 against ωB97M-V": {"on_each_member's_sign": {"agree": 4, "disagree": 0}, "on_each_pair's_order": {"agree": 4, "disagree": 0, "too_close_to_tell": 2}, "mean_difference": 0.5, "mean_absolute_difference_as_percent_of_the_mean_size": 1.5, "mean_absolute_difference_in_changes_between_members_as_percent_of_their_mean_size": 3.1}, "LC-ωPBE-D3(BJ) against ωB97M-V": {"on_each_member's_sign": {"agree": 4, "disagree": 0}, "on_each_pair's_order": {"agree": 5, "disagree": 0, "too_close_to_tell": 1}, "mean_difference": 5.58, "mean_absolute_difference_as_percent_of_the_mean_size": 6.5, "mean_absolute_difference_in_changes_between_members_as_percent_of_their_mean_size": 2.5}, "CCSD(T) against ωB97M-V": {"on_each_member's_sign": {"agree": 4, "disagree": 0}, "on_each_pair's_order": {"agree": 5, "disagree": 0, "too_close_to_tell": 1}, "mean_difference": 0.475, "mean_absolute_difference_as_percent_of_the_mean_size": 1.1, "mean_absolute_difference_in_changes_between_members_as_percent_of_their_mean_size": 2.3}, "ωB97M-V in C-PCM against ωB97M-V": {"on_each_member's_sign": {"agree": 4, "disagree": 0}, "on_each_pair's_order": {"agree": 5, "disagree": 0, "too_close_to_tell": 1}, "mean_difference": 4.28, "mean_absolute_difference_as_percent_of_the_mean_size": 5.0, "mean_absolute_difference_in_changes_between_members_as_percent_of_their_mean_size": 5.9}}}]}